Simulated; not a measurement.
{"formula": "CaNiSb2", "space_group": "P4/nmm", "property": "relaxed structure and formation energy", "method": {"name": "r²SCAN", "program": "dft", "known_error": "On compounds other than oxides and halides in our tests, it missed measured formation enthalpies by 0.06 eV per atom and volumes by 1.6% on average. Its competing phases and elements may have used any of our builds. Put on one zero, their energies agreed within 0.13 meV per atom in nine of ten, but about one magnetic run in fifty ended in another state."}, "notes": ["A learned potential took the relaxation's first steps, and DFT finished it. No distortion of lower symmetry was looked for, except any that an order of spins or orbitals brings, so the crystal may be unstable against one.", "The values with spin–orbit coupling rest on a further run, with no atom moved. All the others leave it out.", "The hull is built from a list of measured and predicted phases of these elements, in the same method. Most of those were relaxed by a learned potential and then loosely by DFT, which in a few left the potential's cell as it was.", "In our tests the cohesive energies of 22 transition metals missed by 0.4 eV per atom on average, and a compound carries its elements' errors in proportion.", "The states at the Fermi level are averaged over about 0.1 eV.", "A label such as Sb1 counts that element's sites, in the structure's order.", "The formation energy is relative to fcc Ca, ferromagnetic fcc Ni and rhombohedral Sb.", "Our list of phases has no other structure of this formula, so none was compared."], "values": {"formation_energy_eV_per_atom": -0.61, "energy_above_hull_meV_per_atom": 67, "cohesive_energy_eV_per_atom": 3.57, "band_gap_eV": 0.0, "states_at_fermi_level_per_eV_per_atom": 0.54, "unenhanced_sommerfeld_coefficient_mJ_per_K2_per_mol_of_atoms": 1.28, "density_g_per_cm3": 6.07, "volume_Å3_per_atom": 23.39, "magnetic_order": "none", "formation_energy_with_spin_orbit_eV_per_atom": -0.609, "band_gap_with_spin_orbit_eV": 0.0, "states_at_fermi_level_with_spin_orbit_per_eV_per_atom": 0.55, "dimensions_of_bonding": 3, "is_polar": false, "nearest_neighbours_Å": {"Ni–Sb": 2.52, "Sb–Sb": 3.07, "Ca–Ni": 3.28}, "neighbours": {"Ca": "4 Ni at 3.28 Å and 8 Sb (4 at 3.29 and 4 at 3.32 Å) [1 more Sb at 3.73 Å]", "Ni": "4 Sb at 2.52 Å, 4 Ni at 3.07 Å and 4 Ca at 3.28 Å", "Sb1": "4 Sb at 3.07 Å and 4 Ca at 3.32 Å", "Sb2": "4 Ni at 2.52 Å and 4 Ca at 3.29 Å [1 more Ca at 3.73 Å]"}, "lowest_mixture_of_other_formulas": [{"formula": "CaSb", "space_group": "P-62m", "share_of_atoms": 0.5, "formation_energy_eV_per_atom": -1.098, "structure_is_by_analogy": true}, {"formula": "NiSb", "space_group": "P6_3/mmc", "share_of_atoms": 0.5, "formation_energy_eV_per_atom": -0.255, "structure_is_from": "the Materials Project"}], "energy_above_that_mixture_meV_per_atom": 67}, "structure": {"origin_choice": 2, "cell": {"a": 4.34, "c": 9.937}, "sites": [["Ca", "2c", 0.25, 0.25, 0.2472], ["Ni", "2a", 0.75, 0.25, 0], ["Sb", "2b", 0.75, 0.25, 0.5], ["Sb", "2c", 0.25, 0.25, 0.8713]], "relaxed_in": "r²SCAN", "before_relaxation": {"source": "a calculated one from the Alexandria database", "space_group": "P4/nmm", "origin_choice": 2, "cell": {"a": 4.374, "c": 9.862}, "sites": [["Ca", "2c", 0.25, 0.25, 0.244], ["Ni", "2a", 0.75, 0.25, 0], ["Sb", "2b", 0.75, 0.25, 0.5], ["Sb", "2c", 0.25, 0.25, 0.8671]]}}, "notes_on_the_results": {"notes": ["The relaxed crystal is itself among the listed phases, one from Alexandria.", "No lower state came from starting with parallel or opposed spins."]}, "run_times": {"relaxation_and_ground_state": ["The learned potential PET-OMat, first guess at the structure, which DFT may not use (8 atoms): 8 s on 4 vCPUs (AMD EPYC).", "r²SCAN single point, 10 runs: from 8 s (8 atoms, 196 k-points, light settings) to 19 s (16 atoms, 98 k-points, spin-polarised, light settings) on 4 vCPUs (AMD EPYC), summing to 2.2 min.", "r²SCAN single point, 2 runs (16 atoms, spin-polarised, light settings): 10 s (100 k-points) and 17 s (96 k-points) on 16 vCPUs (AMD EPYC).", "r²SCAN relaxation (8 atoms, 196 k-points, 5 steps): 18 s on 4 vCPUs (AMD EPYC).", "r²SCAN single point with band energies (8 atoms, 256 k-points, bands at 126 k-points): 17 s on 4 vCPUs (AMD EPYC).", "r²SCAN single point with density of states (8 atoms, 147 k-points, 1,176-point k-mesh for the density of states): 11 s on 4 vCPUs (AMD EPYC).", "r²SCAN+SOC single point with density of states (8 atoms, 147 k-points, 1,176-point k-mesh for the density of states): 26 s on 16 vCPUs (AMD EPYC).", "Together these used 26 vCPU-minutes."]}}